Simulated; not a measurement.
{"formula": "KZr2Se6", "space_group": "Immm", "property": "relaxed structure and formation energy", "method": {"name": "r²SCAN+rVV10", "program": "dft"}, "notes": ["A learned potential took the relaxation's first steps, and DFT finished it. No distortion of lower symmetry was looked for, except any that an order of spins or orbitals brings, so the crystal may be unstable against one.", "The hull is built from a list of measured and predicted phases of these elements, in the same method. Most of those were relaxed by a learned potential and then loosely by DFT, which in a few left the potential's cell as it was.", "In our tests the cohesive energies of 22 transition metals missed by 0.4 eV per atom on average, and a compound carries its elements' errors in proportion.", "The states at the Fermi level are averaged over about 0.1 eV.", "A label such as Se1 counts that element's sites, in the structure's order.", "The formation energy is relative to bcc K, ω-Zr (lower in r²SCAN+rVV10 than its usual form) and trigonal Se."], "structure": {"cell": {"a": 3.777, "b": 5.336, "c": 22.134}, "sites": [["K", "2a", 0, 0, 0], ["Zr", "4i", 0, 0, 0.1811], ["Se", "4j", 0.5, 0, 0.2704], ["Se", "8l", 0, 0.2518, 0.3896]], "relaxed_in": "r²SCAN+rVV10", "before_relaxation": {"source": "a calculated one, made by putting other elements into a structure from the Materials Project or the Crystallography Open Database and relaxing it with the learned potential PET-OMat", "space_group": "Immm", "cell": {"a": 3.772, "b": 5.443, "c": 22.599}, "sites": [["K", "2a", 0, 0, 0], ["Zr", "4i", 0, 0, 0.1818], ["Se", "4j", 0.5, 0, 0.2708], ["Se", "8l", 0, 0.2545, 0.3868]]}}, "values": {"formation_energy_eV_per_atom": -1.371, "energy_above_hull_meV_per_atom": 0, "cohesive_energy_eV_per_atom": 4.6, "band_gap_eV": 0.0, "states_at_fermi_level_per_eV_per_atom": 0.07, "unenhanced_sommerfeld_coefficient_mJ_per_K2_per_mol_of_atoms": 0.17, "density_g_per_cm3": 5.18, "volume_Å3_per_atom": 24.78, "magnetic_order": "none", "dimensions_of_bonding": 3, "is_polar": false, "nearest_neighbours_Å": {"Se–Se": 2.65, "Zr–Se": 2.73, "K–Se": 3.36}, "neighbours": {"K": "8 Se at 3.36 Å", "Zr": "8 Se (2 at 2.73, 4 at 2.79 and 2 at 2.88 Å)", "Se1": "4 Zr (2 at 2.73 and 2 at 2.88 Å)", "Se2": "2 Se at 2.65 and 2.69 Å, 2 Zr at 2.79 Å and 2 K at 3.36 Å"}, "shortest_distances_of_other_pairs_Å": {"K–K": 3.78, "Zr–Zr": 3.78}, "lowest_mixture_of_other_formulas": [{"formula": "ZrSe3", "space_group": "P2_1/m", "share_of_atoms": 0.667, "formation_energy_eV_per_atom": -1.243, "structure_is_from": "the Materials Project"}, {"formula": "K2ZrSe3", "space_group": "C2/m", "share_of_atoms": 0.333, "formation_energy_eV_per_atom": -1.59, "structure_is_by_analogy": true}], "energy_above_that_mixture_meV_per_atom": -12}, "notes_on_the_results": {"notes": ["Through its 8 Se, Zr shares faces with 2 Zr, edges with 4 Zr, and corners with 2 Zr. That count leaves out K.", "Another structure of this formula, one built by analogy with a form of KTh₂Se₆, in space group Immm too, lies 1 meV per atom below the crystal, which counts as a tie, and has nearly the same volume.", "No lower state came from starting with parallel spins. The first, coarse run had moments, which died in the relaxation."], "on_the_method": {"known_error": "On compounds with a large volume per atom in our tests, it missed measured formation enthalpies by 0.06 eV per atom and volumes by 1.7% on average. Its competing phases and elements may have used any of our builds. Put on one zero, their energies agreed within 0.13 meV per atom in nine of ten, but about one magnetic run in fifty ended in another state."}}, "run_times": {"relaxation_and_ground_state": ["r²SCAN+rVV10 single point, 4 runs (9 atoms): from 13 s (160 k-points, light settings) to 26 s (160 k-points, spin-polarised, light settings) on 4 vCPUs (Intel Xeon), summing to 76 s.", "r²SCAN+rVV10 single point (9 atoms, 405 k-points): 12 s on 16 vCPUs (Intel Xeon).", "r²SCAN+rVV10 relaxation, 3 runs (9 atoms): from 8 s (405 k-points, 5 steps) to 29 s (160 k-points, spin-polarised, 7 steps) on 16 vCPUs, summing to 46 s.", "r²SCAN+rVV10 single point with band energies (9 atoms, 192 k-points, bands at 176 k-points): 15 s on 16 vCPUs (Intel Xeon).", "Together these used 25 vCPU-minutes."]}}